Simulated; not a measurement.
{"formula": "ScN", "space_group": "Fm-3m", "property": "point defect", "of": {"defect": "interstitial Li"}, "method": {"name": "r²SCAN supercell at one k-point, searched from several starting structures in PBEsol, corrected for its size, and set against HSE06's band edges, with the energies of the states that are stable or nearly so from a larger supercell of 128 atoms", "program": "VASP 6.6.1, with our DFT code for the band edges and the permittivity, and pydefect 0.10.1 for the correction", "known_error": "This sort of defect wasn't checked systematically, but donors' levels deeper than 0.1 eV were 0.4 eV from measured ones on average, and anion vacancies' 0.6 eV; formation energies were 0.5 eV off for Schottky and Frenkel pairs, nearly all in halides, and a like calculation of neutral oxygen vacancies was 0.8 eV off; those tests had no larger supercell."}, "notes": ["Charges from +1 to −1 were calculated, in a supercell of 54 atoms whose images lie 9.5 Å apart. There, at one mean-value k-point, away from Γ, VASP relaxed four defect structures with PBEsol, and then, with r²SCAN, the best at each charge that the defect held. A relaxation stops, often at its first step in the second functional, once it is predicted to gain under 4 meV more in the first or 8 meV in the second, and that gain is counted. One that runs out of steps may have up to 50 meV left. The size correction (after Kumagai and Oba) uses a static permittivity of 50.", "Only the nearest neighbours are listed, so longer bonds may be left out."], "caution": "The crystal's structure or ground state is in some doubt; see the notes after the results.", "structure": {"cell": {"a": 4.498}, "sites": [["Sc", "4a", 0, 0, 0], ["N", "4b", 0.5, 0.5, 0.5]], "relaxed_in": "r²SCAN", "starting_structure": "a measured one from the Crystallography Open Database"}, "values": {"host_band_gap_eV": 0.92, "stable_charges": [1, 0], "transition_levels": [{"charges": "+1/0", "above_valence_band_eV": 0.92, "below_conduction_band_eV": 0.0, "kind": "shallow donor"}], "formation_energy_with_fermi_level_at_valence_band_top_eV": {"+1": 1.56, "0": 2.48}, "formation_energy_with_fermi_level_in_mid_gap_eV": 2.02, "growth_for_these_energies": {"favours_the_defect": "most", "chemical_potentials_from_elements_at_0_K_eV": {"Li": 0.0}, "in_equilibrium_with": ["elemental Li"]}}, "ground_state": {"method": "r²SCAN", "program": "our DFT code", "energy_above_hull_meV_per_atom": 0, "magnetic_order": "none"}, "notes_on_the_results": {"notes": ["Aligned by the mean electrostatic potential, HSE06's valence-band top lies 0.38 eV below r²SCAN's, and its conduction-band bottom 0.22 eV above r²SCAN's, whose gap is 0.32 eV with the supercell's settings. Unless it is said below, a deep level stays put while those edges move, so its depth changes by that edge's shift.", "With r²SCAN, VASP also relaxed the states that are stable or nearly so in a larger supercell, of 128 atoms whose images lie 12.7 Å apart, and corrected them likewise. That changed their energies by −0.14 eV at +1. The results include those changes, while the structures and any other state's energy are the first cell's. Counting from the valence-band top, the first cell alone gave (+1/0) shallow, under 0.01 eV from the conduction-band bottom by a hydrogen-like model. A still larger cell might move the formation energy by up to as much again, either way.", "The level (+1/0) is shallow: no deeper state of its electron was found by a search that began in PBEsol, and a hydrogen-like model with a calculated band mass of 0.25 free-electron masses binds it by under 0.01 eV.", "At a charge of +1, it has 4 N at 1.93 Å and 4 Sc at 2.13 Å.", "The remaining notes are on the crystal's structure and ground state.", "In r²SCAN, a gap as narrow as this crystal's is often half the real one, or less."]}, "run_times": {"this_property": ["Our DFT code, r²SCAN single point (2 atoms, 7×7×7 k-mesh): 4 s on 4 vCPUs (AMD EPYC).", "Our DFT code, HSE06 single point with band energies (2 atoms, 9×9×9 k-mesh, bands at 1 k-point): 7 s on 16 vCPUs (AMD EPYC).", "Our DFT code, r²SCAN single point with band energies (2 atoms, 9×9×9 k-mesh, bands at 4 k-points): 3 s on 4 vCPUs (AMD EPYC).", "Our DFT code, r²SCAN DFPT Γ-point phonons, permittivity and Born charges with their ground state (2 atoms, 10×10×10 k-mesh, 14×14×14 k-mesh for the density and further k-points of its own for the field's response): 13 s on 4 vCPUs (AMD EPYC).", "pydefect, finite-size charge corrections, 5 runs: 2 to 3 s each on 4 vCPUs (AMD EPYC), summing to 11 s.", "Its runs, timed or not, include those on the perfect crystal, and any on an element, but not those behind its hull of competing phases."]}}